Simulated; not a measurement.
{"formula": "Ag2MnTeO6", "space_group": "R3", "property": "lattice thermal conductivity", "of": {"temperature_K": 600}, "method": {"name": "the phonons' Boltzmann equation with three-phonon, four-phonon and isotope scattering but none by spins, and wave-like tunnelling between branches, on forces from r²SCAN+U", "program": "The DFT code, phono3py 4.13 and FourPhonon 1.3, with our own scripts for the force constants and the isotopes' scattering", "known_error": "In our test of r²SCAN near 300 K on 7 crystals with such strongly damped phonons, it was typically a factor of 1.4 from the measured value, and mostly too low. None of those was a metal or a magnet, or held hydrogen. Our tests used an earlier version of our scripts."}, "notes": ["The crystal is taken as perfectly ordered, and any mixing of its elements on one kind of site, as in a solid solution, would usually lower the conductivity, and greatly if their masses differ widely.", "The conductivity is a mean over directions, for the perfect lattice as it is at 0 K, whether or not that survives to this temperature.", "The force constants were fitted to the forces in 142 randomly displaced supercells, with Born charges found by perturbation theory with PBEsol+U, on the crystal as relaxed in that, with a U of 3.9 eV on Mn.", "The forces are those of the ferromagnetic state that was calculated, at 0 K. Heat that the spins carry is left out, and so is their scattering of phonons. That scattering would lower the lattice's part, above all where the spins are disordered. In our test at 300 K, MnF₂, MnO and MnTe, and NiO and Fe₂O₃ with a U, came out at 0.7 to 1.4 times their measured conductivities, but Cr₂O₃ at 3.4 times.", "The strongest bonds set the cubic forces' share, which says little of a loosely held atom.", "The carriers' medians are weighted by the heat that each mode carries, and that of the free path needn't be the product of the other two. These medians follow whichever modes still carry the heat, so more scattering can raise them.", "The carriers' speed along a direction is only its part that way, and the figures that name no direction are of the mean.", "Branches are counted from the lowest at each wavevector.", "The phonons' mesh has 1,089 wavevectors, and a listed mode's share of the heat is that of all its equivalent wavevectors together. The modes nearest Γ also stand for the longer waves that the mesh misses, so their shares, and those of the lowest frequencies, depend on the mesh. The four-phonon rates are sampled at random, so the lifetime and share of a mode that is scattered mostly that way can be far off.", "Tunnelling between branches is in the conductivity, and is left out of the shares of the heat and of the medians.", "An element's sites are numbered in the order in which the structure lists them.", "The heat capacity and the diffusivity too are the vibrations' alone.", "Wavevectors q are in the reciprocal axes of the conventional cell.", "The values leave out spin–orbit coupling.", "The remaining notes are on the crystal's structure and ground state.", "In our tests on oxides, the gap in r²SCAN with a U missed measured ones by 0.5 eV on average, and was about as often too wide as too narrow.", "r²SCAN+U can choose the wrong magnetic order, or give one to a crystal that really has none."], "caution": "Some of these results are doubtful; see the notes after them.", "structure": {"cell": {"a": 5.124, "c": 16.826}, "sites": [["Ag", "3a", 0, 0, 0], ["Ag", "3a", 0, 0, 0.2869], ["Mn", "3a", 0, 0, 0.4794], ["Te", "3a", 0, 0, 0.8074], ["O", "9b", 0.008, 0.3844, 0.0794], ["O", "9b", 0.0498, 0.7148, 0.5409]], "relaxed_in": "r²SCAN+U (U = 1.7 eV on Mn)", "starting_structure": "a calculated one, made by putting other elements into a structure from the Materials Project or the Crystallography Open Database and relaxing it with the learned potential PET-OMat"}, "values": {"conductivity_W_per_m_K": 1.3, "conductivity_by_axis_W_per_m_K": {"a": 1.6, "b": 1.6, "c": 0.66}, "isotopically_pure_conductivity_W_per_m_K": 1.3, "conductivity_in_100_nm_grains_W_per_m_K": 1.2, "conductivity_by_axis_within_one_100_nm_grain_W_per_m_K": {"a": 1.5, "b": 1.5, "c": 0.61}, "frequency_below_which_heat_is_carried_in_100_nm_grains_cm-1": {"50%": 112, "90%": 329}, "percent_of_heat_by_the_lowest_three_branches_in_100_nm_grains": 42, "lattice_thermal_diffusivity_mm2_per_s": 0.43, "isochoric_heat_capacity_MJ_per_m3_K": 3.02, "heat_carriers": {"median_free_path_nm": null, "median_speed_km_per_s": 2.3, "median_lifetime_ps": null, "percent_of_heat_capacity_that_carries_half_the_heat": null}, "heat_carriers_along_the_best_direction": {"median_speed_km_per_s": 1.8, "median_lifetime_ps": null, "percent_of_heat_capacity_that_carries_half_the_heat": null}, "heat_carriers_along_the_worst_direction": {"median_speed_km_per_s": 2.4, "median_lifetime_ps": null, "percent_of_heat_capacity_that_carries_half_the_heat": null}, "frequency_below_which_heat_is_carried_cm-1": {"50%": 103, "90%": 325}, "percent_of_heat_by_frequency_cm-1": {"0 to 100": 49, "100 to 200": 24, "200 to 300": 8, "300 to 400": 12, "400 to 500": 1, "500 to 600": 4, "over 600": 1}, "percent_of_heat_by_branch": {"1": 13, "2": 20, "3": 13, "4": 2, "5": 1, "6": 0, "7 to 30": 51}, "modes_that_carry_the_most_heat": [{"branch": 2, "at": "q = (1/11, 0, 0)", "equivalent_wavevectors": 6, "frequency_cm-1": 19, "speed_km_per_s": 2.7, "lifetime_ps": null, "percent_of_heat": null}, {"branch": 3, "at": "q = (1/11, 0, 0)", "equivalent_wavevectors": 6, "frequency_cm-1": 38, "speed_km_per_s": 5.1, "lifetime_ps": null, "percent_of_heat": null}, {"branch": 3, "at": "q = (0, 0, 1/3)", "equivalent_wavevectors": 2, "frequency_cm-1": 30, "speed_km_per_s": 4.5, "lifetime_ps": null, "percent_of_heat": null}, {"branch": 2, "at": "q = (1/11, 0, 1/3)", "equivalent_wavevectors": 6, "frequency_cm-1": 25, "speed_km_per_s": 3.0, "lifetime_ps": null, "percent_of_heat": null}, {"branch": 3, "at": "q = (1/11, 0, 1/3)", "equivalent_wavevectors": 6, "frequency_cm-1": 43, "speed_km_per_s": 4.7, "lifetime_ps": null, "percent_of_heat": null}, {"branch": 2, "at": "q = (0, 1/11, 1/3)", "equivalent_wavevectors": 6, "frequency_cm-1": 26, "speed_km_per_s": 2.7, "lifetime_ps": null, "percent_of_heat": null}, {"branch": 1, "at": "q = (1/11, 0, 1/3)", "equivalent_wavevectors": 6, "frequency_cm-1": 17, "speed_km_per_s": 2.6, "lifetime_ps": null, "percent_of_heat": null}, {"branch": 3, "at": "q = (0, 1/11, 1/3)", "equivalent_wavevectors": 6, "frequency_cm-1": 40, "speed_km_per_s": 4.2, "lifetime_ps": null, "percent_of_heat": null}], "heat_capacity_weighted_anharmonic_linewidth_percent_of_frequency": 6.4, "cubic_forces_at_classical_thermal_displacements_percent_of_harmonic": 21, "four_phonon_percent_of_heat_carrying_phonons_scattering": 21, "tunnelling_percent_of_conductivity": 30}, "ground_state": {"method": "r²SCAN+U", "program": "dft", "energy_above_hull_meV_per_atom": 0, "magnetic_order": "ferromagnetic"}, "notes_on_the_results": {"notes": ["The isotopes' scattering is by Tamura's formula, with each atom's density of modes from our own sum over 33,333 wavevectors, in place of phono3py's widths.", "The conductivity along c may not be converged, since the mesh of phonons has no more wavevectors along c than the coarser one that checks it.", "In a piezoelectric crystal single modes' lifetimes are sensitive to the dynamical quadrupoles, which are left out. So the listed modes have no lifetimes or shares of the heat, and only the speed is given for the carriers.", "The conductivity would be 23% higher without four-phonon scattering, and 1% lower in the relaxation-time approximation.", "Our own correction for the longest sound waves, which phono3py's mesh samples poorly, gives 6% of the conductivity.", "The grains' walls are taken to scatter every phonon. The conductivity in grains includes 0.39 W/(m K) of tunnelling, which was calculated again with the walls' scattering added to the modes' widths. The values by axis within one grain include tunnelling.", "Tunnelling isn't calculated again for the mean values without four-phonon scattering and with one isotope of each element, but is held at 0.39 W/(m K).", "By the fitted force constants, the lowest optical mode at Γ is 86 cm⁻¹, moving the atoms mostly perpendicular to c, with 99% of its kinetic energy on Ag (52% on Ag2 and 47% on Ag1); and the lowest mode of the waves that double the cell, at q = (0, 0, 3/2), is 12 cm⁻¹, moving the atoms mostly perpendicular to c, with 35% of its kinetic energy on Te, 26% on O (13% on O2 and 13% on O1), 25% on Ag (16% on Ag1) and 15% on Mn. Under 40 cm⁻¹ the fit can be off by tens of cm⁻¹, and can hide a weak instability. A mode can be low because its atoms are heavy, so these shares needn't show which atom is held most loosely.", "At 600 K its phonons are strongly damped. Heat then also shifts their frequencies, which is left out, and can change the value by a third or more.", "In its harmonic spectrum, by frozen waves, a mode at Γ or on the zone's boundary is too soft, beside the calculation's noise, to be sure of its frequency or that it's real."]}, "run_times": {"this_property": ["Drawing of randomly displaced supercells: 2 s on 4 vCPUs (AMD EPYC).", "r²SCAN+U single point, 132 runs (spin-polarised): from 13 s (30 atoms, 16 k-points) to 77 s (50 atoms, 40 k-points) on 16 vCPUs (AMD EPYC), summing to 49 min.", "r²SCAN+U single point, 14 runs (30 atoms, 12 k-points, spin-polarised): 27 to 35 s each on 4 vCPUs (AMD EPYC), summing to 7.2 min.", "PBEsol+U single point, 3 runs (10 atoms, spin-polarised): from 9 s (81 k-points) to 29 s (400 k-points) on 4 vCPUs (AMD EPYC), summing to 59 s.", "PBEsol+U relaxation (10 atoms, 196 k-points, spin-polarised, 6 steps): 16 s on 16 vCPUs (AMD EPYC).", "PBEsol+U single point with band energies (10 atoms, 320 k-points, bands at 175 k-points, spin-polarised): 24 s on 16 vCPUs (AMD EPYC).", "PBEsol+U single point with band energies (10 atoms, 320 k-points, bands at 32 k-points, spin-polarised): 26 s on 4 vCPUs (AMD EPYC).", "PBEsol+U DFPT permittivity and Born charges with their ground state (10 atoms, 196 k-points, further k-points of its own for the field's response, spin-polarised): 41 s on 16 vCPUs (AMD EPYC).", "phono3py and FourPhonon, phonon Boltzmann transport with three-phonon scattering and randomly sampled four-phonon processes, after a fit of force constants to given forces (10 atoms, 1,089 three-phonon q-points): 7.6 min on 16 vCPUs (Intel Xeon).", "Together these used 16 vCPU-hours."]}}